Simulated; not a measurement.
{"formula": "LiMnSnS4", "space_group": "Imma", "property": "effective masses", "method": {"name": "r²SCAN without spin–orbit coupling or phonons, as the bare bands' conductivity masses, averaged over each edge's carriers at 300 K", "program": "The DFT code and BoltzTraP2 26.3.1", "known_error": "We have no test on magnets, whose masses depend strongly on the functional."}, "notes": ["A carrier's mass is the harmonic mean over directions.", "The distance to the next band is the least at one k-point, among the states within 0.1 eV of the edge.", "The moments are held in their order, which a real crystal may have lost at 300 K. Another order, even of nearly the same energy, can halve or double a heavy mass.", "Coordinates of k are in the reciprocal axes of the conventional cell.", "The remaining notes are on the crystal's structure and ground state.", "r²SCAN can choose the wrong magnetic order, or give one to a crystal that really has none."], "caution": "Some of these results are doubtful; see the notes after them.", "values": {"electron_mass_mₑ": 0.61, "electron_masses_by_direction_mₑ": {"along c": 0.41, "along a": 0.57, "along b": 1.3}, "electron_density_of_states_mass_mₑ": 0.99, "effective_density_of_conduction_states_at_300_K_per_cm3": 2.5e+19, "conduction_bottom_at": "near k = (0.5, 0.5, 0.5)", "distance_to_the_next_conduction_band_of_its_spin_eV": 1.02, "hole_mass_mₑ": 1.3, "hole_masses_by_direction_mₑ": {"along c": 0.74, "along a": 1.5, "along b": 3.0}, "hole_density_of_states_mass_mₑ": 3.1, "effective_density_of_valence_states_at_300_K_per_cm3": 1.4e+20, "valence_top_at": "zone-boundary point k = (0.5, 0, 0.5)", "distance_to_the_next_valence_band_of_its_spin_eV": 0.75}, "structure": {"cell": {"a": 7.074, "b": 7.334, "c": 10.892}, "sites": [["Li", "4e", 0, 0.25, 0.6418], ["Mn", "4c", 0.25, 0.25, 0.25], ["Sn", "4a", 0, 0, 0], ["S", "8h", 0, 0.0303, 0.2391], ["S", "8i", 0.2529, 0.25, 0.4954]], "relaxed_in": "r²SCAN", "starting_structure": "a calculated one from the Alexandria database"}, "ground_state": {"method": "r²SCAN", "program": "dft", "energy_above_hull_meV_per_atom": 4, "magnetic_order": "antiferromagnetic"}, "notes_on_the_results": {"notes": ["The gap of these bands, 0.30 eV, is well under HSE06's, 1.00, but HSE06 can overstate the gaps of such compounds, so either may be the nearer.", "The real crystal may be a metal, without these band edges.", "The remaining notes are on the crystal's structure and ground state.", "Calculated moments can open a gap as narrow as this crystal's in one that is really a metal, as r²SCAN's do in TaSe₂, though a real gap may also be wider."]}, "run_times": {"this_property": ["r²SCAN single point with band energies, 6 runs (14 atoms, 144 k-points, spin-polarised): from 30 s (bands at 261 k-points) to 48 s (bands at 320 k-points) on 16 vCPUs (Intel Xeon), summing to 4.1 min.", "BoltzTraP2, band interpolation and Boltzmann transport (14 atoms, 6 bands, 657 irreducible k-points): 29 s on 4 vCPUs (Intel Xeon).", "Together these used 67 vCPU-minutes."]}}